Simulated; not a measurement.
{"formula": "MgCrF4", "space_group": "C2/c", "property": "phonon spectrum", "method": {"name": "harmonic phonons by finite displacements in r²SCAN+U", "program": "The DFT code for the forces and phonopy 4.13 for the interpolation, with our own scripts for the force constants and sums", "known_error": "In our tests of r²SCAN on magnetic insulators, mostly with a U, the highest optical frequency at Γ, without any longitudinal shift, was typically 1% from the measured one and at worst 35% (17 crystals), and the entropy, which lacks the spins' part, up to 22% too low (4)."}, "notes": ["The force constants are from frozen waves at 6 distinct wavevectors, on a superlattice that is at least 9 Å across.", "The LO–TO splitting is from Born charges and ε∞ found by perturbation theory with PBEsol+U, on the crystal as relaxed in PBEsol+U, with a U of 2.8 eV on Cr, so the longitudinal modes and the highest frequency are less sure than the rest.", "The optical frequencies at Γ are without the shift of the longitudinal modes.", "On a superlattice under 10 Å across the displacements may be off by 5% or more, since it has few of the long waves on which they rest.", "The sums over the modes are given whether or not the crystal survives to each temperature, and leave out anharmonicity, thermal expansion and the spins' part.", "An instability between the calculated wavevectors could be missed, as could a weak one to a uniform strain.", "The Debye temperature is that of a Debye spectrum with the same mean frequency, and can lie far from the usual one, which rests on the sound waves.", "The dispersion's lines are in the reciprocal axes of the conventional cell, and run from Γ up to the wave that doubles the primitive cell. A point with * is interpolated, which is least sure for the lowest branches, and can make a real mode imaginary. At ζ = 0 the longitudinal modes have their shift for that direction. On a superlattice under 10 Å across, a low mode with * can be off by half or more, as one was in our test of HfVGe.", "Wavevectors q are in the reciprocal axes of the conventional cell.", "The remaining notes are on the crystal's structure and ground state.", "In our tests on five chlorides and bromides, the gap in r²SCAN with a U was up to 1.5 eV too narrow. We have tested no fluoride, whose gap may be several eV too narrow.", "r²SCAN+U can choose the wrong magnetic order, or give one to a crystal that really has none."], "caution": "The crystal's structure or ground state is in some doubt; see the notes after the results.", "structure": {"cell": {"a": 11.004, "b": 5.626, "c": 4.952, "beta": 112.22}, "sites": [["Mg", "4e", 0, 0.1778, 0.25], ["Cr", "4c", 0.25, 0.25, 0], ["F", "8f", 0.1031, 0.1044, 0.6683], ["F", "8f", 0.1324, 0.3711, 0.1885]], "relaxed_in": "r²SCAN+U (U = 1 eV on Cr)", "starting_structure": "a calculated one from the Alexandria database"}, "values": {"has_imaginary_modes": false, "highest_frequency_cm-1": 631, "optical_frequencies_at_gamma_cm-1": [110, 123, 127, 142, 147, 161, 165, 177, 195, 210, 233, 236, 249, 256, 276, 286, 298, 307, 369, 369, 371, 377, 382, 394, 443, 450, 465, 466, 487, 488, 492, 521, 521], "highest_longitudinal_frequency_at_gamma_cm-1": 631, "frequencies_at_zone_boundary_cm-1": {"q = (1, 0, 0)": [46, 70, 82, 114, 119, 126, 158, 159, 168, 177, 194, 204, 220, 237, 245, 253, 259, 262, 285, 290, 308, 316, 338, 354, 373, 383, 421, 434, 439, 439, 486, 498, 499, 528, 587, 605], "q = (1/2, 1/2, 0)": [74, 89, 89, 98, 120, 127, 142, 146, 160, 188, 194, 216, 218, 219, 249, 250, 255, 280, 293, 302, 312, 337, 358, 371, 377, 389, 422, 424, 449, 469, 469, 495, 498, 528, 537, 556], "q = (0, 0, 1/2)": [78, 78, 108, 108, 129, 129, 146, 146, 173, 173, 185, 185, 210, 210, 251, 251, 262, 262, 318, 318, 326, 326, 349, 349, 367, 367, 432, 432, 463, 463, 483, 483, 507, 507, 561, 561], "q = (1/2, 1/2, 1/2)": [81, 92, 109, 118, 134, 139, 148, 152, 158, 172, 177, 197, 208, 213, 226, 251, 265, 276, 281, 308, 316, 336, 344, 366, 381, 387, 439, 446, 457, 469, 479, 492, 498, 508, 544, 547], "q = (1, 0, 1/2)": [98, 98, 117, 117, 126, 126, 139, 139, 144, 144, 180, 180, 215, 215, 230, 230, 250, 250, 313, 313, 327, 327, 357, 357, 398, 398, 422, 422, 464, 464, 482, 482, 514, 514, 557, 557]}, "dispersion_cm-1": {"(ζ, 0, 0)": {"ζ = 0": [0, 0, 0, 110, 123, 127, 142, 147, 161, 166, 195, 195, 210, 233, 236, 249, 256, 284, 286, 298, 307, 369, 369, 371, 377, 382, 395, 443, 450, 466, 475, 488, 492, 521, 521, 627], "ζ = 1/2*": [41, 64, 81, 102, 118, 132, 133, 158, 166, 168, 191, 201, 216, 234, 238, 246, 250, 273, 293, 299, 300, 343, 359, 370, 376, 380, 405, 430, 445, 452, 485, 486, 497, 525, 555, 620], "ζ = 1": [46, 70, 82, 114, 119, 126, 158, 159, 168, 177, 194, 204, 220, 237, 245, 253, 259, 262, 285, 290, 308, 316, 338, 354, 373, 383, 421, 434, 439, 439, 486, 498, 499, 528, 587, 605]}, "(0, ζ, 0)": {"ζ = 0": [0, 0, 0, 113, 123, 127, 142, 161, 165, 177, 180, 195, 210, 234, 236, 249, 256, 276, 286, 298, 311, 369, 371, 374, 382, 394, 443, 450, 455, 465, 487, 488, 492, 515, 521, 521], "ζ = 1/2*": [59, 84, 85, 117, 118, 122, 141, 164, 171, 175, 192, 215, 216, 223, 235, 249, 258, 280, 295, 307, 309, 348, 353, 357, 373, 387, 431, 432, 451, 461, 491, 493, 503, 504, 546, 548], "ζ = 1": [46, 70, 82, 114, 119, 126, 158, 159, 168, 177, 194, 204, 220, 237, 245, 253, 259, 262, 285, 290, 308, 316, 338, 354, 373, 383, 421, 434, 439, 439, 486, 498, 499, 528, 587, 605]}, "(0, 0, ζ)": {"ζ = 0": [0, 0, 0, 110, 123, 130, 142, 147, 161, 165, 195, 206, 210, 233, 236, 249, 256, 286, 287, 298, 307, 369, 369, 371, 377, 382, 398, 443, 450, 466, 485, 488, 492, 521, 521, 598], "ζ = 1/4*": [48, 67, 100, 113, 114, 141, 142, 146, 156, 164, 188, 195, 214, 220, 230, 242, 269, 283, 284, 313, 318, 336, 363, 367, 377, 388, 419, 436, 450, 455, 485, 487, 496, 523, 531, 588], "ζ = 1/2": [78, 78, 108, 108, 129, 129, 146, 146, 173, 173, 185, 185, 210, 210, 251, 251, 262, 262, 318, 318, 326, 326, 349, 349, 367, 367, 432, 432, 463, 463, 483, 483, 507, 507, 561, 561]}}, "density_of_states": {"bin_width_cm-1": 40, "percent_of_modes": [0, 3, 8, 12, 10, 9, 8, 7, 8, 7, 6, 7, 8, 6, 2, 0]}, "mean_frequency_cm-1": 297, "mean_frequency_by_element_cm-1": {"Mg": 338, "Cr": 234, "F": 302}, "debye_temperature_of_the_mean_frequency_K": 569, "widest_gap_cm-1": 0, "zero_point_energy_meV_per_atom": 55.2, "vibrational_free_energy_meV_per_atom": {"50 K": 55, "100 K": 53, "200 K": 43, "298 K": 24, "600 K": -72, "1000 K": -256}, "vibrational_entropy_J_per_K_mol_atoms": {"50 K": 1.4, "100 K": 5.4, "200 K": 14.5, "298 K": 22.1, "600 K": 37.8, "1000 K": 50.1}, "isochoric_heat_capacity_J_per_K_mol_atoms": {"50 K": 3.2, "100 K": 9.1, "200 K": 17.1, "298 K": 20.6, "600 K": 23.7, "1000 K": 24.5}, "isochoric_specific_heat_at_298_K_J_per_g_K": 0.812, "mean_on_site_force_constant_N_per_m": {"Mg": 189, "Cr": 239, "F": 125}, "rms_displacement_along_one_axis_at_298_K_Å": {"Mg": 0.089, "Cr": 0.094, "F": 0.109}, "rms_displacement_along_one_axis_at_0_K_Å": {"Mg": 0.052, "Cr": 0.046, "F": 0.063}, "rms_displacement_by_axis_at_298_K_Å": {"Mg": {"a": 0.079, "b": 0.105, "c": 0.08}, "Cr": {"a": 0.081, "b": 0.113, "c": 0.084}, "F": {"a": 0.102, "b": 0.118, "c": 0.102}}}, "ground_state": {"method": "r²SCAN+U", "program": "dft", "energy_above_hull_meV_per_atom": 40, "magnetic_order": "ferromagnetic", "kind_of_order_is_decided_in_this_method": false}, "notes_on_the_results": {"notes": ["The zone's boundary is listed only where a wave doubles the cell. The softest mode there has 50% of its kinetic energy on Cr and 48% on F. Cr moves furthest.", "The spectrum has no gap wider than 6 cm⁻¹.", "The forces are those of its calculated ferromagnetic order at 0 K.", "The remaining notes are on the crystal's structure and ground state.", "Learned potentials relaxed some other structures of this formula and put them higher, and DFT didn't calculate them, so one may still be lower.", "The lowest calculated mixture of competing phases rests on the fitted energy of Cr, with which that metal's compounds are usually off by 0.1 eV for each of its atoms, and seldom by over 0.3. Alloys and other metal-rich compounds of Cr are left out in r²SCAN+U, and one of them might lower the mixture.", "The magnetic order is undecided, since the lowest states are too close to rank with confidence.", "The gap depends on the order: in r²SCAN+U and on the same k-points, another state, with opposed spins and no net moment, has a gap that is 0.11 eV wider."]}, "run_times": {"this_property": ["r²SCAN+U single point (12 atoms, 128 k-points, spin-polarised): 26 s on 4 vCPUs (Intel Xeon).", "r²SCAN+U single point, 90 runs (spin-polarised): from 11 s (12 atoms, 128 k-points) to 51 s (24 atoms, 64 k-points) on 16 vCPUs, summing to 36 min.", "PBEsol+U single point, 4 runs (12 atoms, spin-polarised): from 7 s (48 k-points, light settings) to 9 s (60 k-points) on 4 vCPUs (Intel Xeon), summing to 32 s.", "PBEsol+U single point (12 atoms, 300 k-points, spin-polarised): 9 s on 16 vCPUs (AMD EPYC).", "PBEsol+U search for the lowest filling of the orbitals, 2 runs (12 atoms, 24 k-points, spin-polarised, light settings): 6 to 10 s each on 4 vCPUs (Intel Xeon).", "PBEsol+U relaxation (12 atoms, 60 k-points, spin-polarised, 6 steps): 16 s on 4 vCPUs (Intel Xeon).", "PBEsol+U single point with band energies, 3 runs (12 atoms, 300 k-points, spin-polarised): from 10 s (bands at 19 k-points) to 13 s (bands at 115 k-points) on 16 vCPUs (AMD EPYC), summing to 34 s.", "PBEsol+U DFPT permittivity and Born charges with their ground state (12 atoms, 60 k-points, further k-points of its own for the field's response, spin-polarised): 13 s on 16 vCPUs (AMD EPYC).", "phonopy, phonon spectrum and thermal properties from given force constants (12 atoms): 6 s on 4 vCPUs (AMD EPYC).", "phonopy, phonon density of states from given force constants (12 atoms): 4 s on 4 vCPUs (AMD EPYC).", "phonopy, phonon dispersion from given force constants (12 atoms): 2 s on 4 vCPUs (AMD EPYC).", "Together these used 10 vCPU-hours."]}}